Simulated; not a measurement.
{"formula": "SmH2", "space_group": "Fm-3m", "property": "optical response and colour of a metal", "method": {"name": "r²SCAN", "program": "our DFT code", "known_error": "In our tests on 21 metals, its reflectance near 633 nm missed the measured one by 4 percentage points in the median, but by 19 to 28 in copper, TiN and AuAl₂, and in an earlier test by 38 in VN."}, "notes": ["The spectrum is that of independent particles, without local fields or spin–orbit coupling. The free electrons' damping isn't calculated, but taken as 0.1 eV. The transitions between bands are smeared by 0.1 eV, and their lifetimes, which would smooth peaks and dips, are left out.", "A reflectance is a flat surface's at normal incidence, and the colour is that of its mirror reflection in daylight. They and ε are means over polarisations. The film is free-standing and has that mean ε, and the sunlight is AM1.5G. The sphere is far smaller than the wavelength, and a value for a range is a mean over photon energy. The dip is the lowest clear local minimum from 390 to 750 nm, and its place is only rough.", "The 4f electrons of Sm are held in the core, so every transition from or to them is missing.", "The lowest plasmon is taken as the first energy at which ε₁ rises through zero with an ε₂ under 2, or under 5 if that zero is sharp. The strongest peak of energy loss can lie far higher.", "The remaining notes are on the crystal's structure and ground state.", "Sm is calculated as trivalent, with its 4f electrons held in the core, so their moment and levels are left out. Its PAW file is pslibrary's, regenerated with an added f projector that was set by agreement with VASP."], "values": {"unscreened_plasma_energy_of_free_electrons_eV": 4.51, "lowest_plasmon_eV": 1.58, "interband_onset_eV": 1.95, "width_of_clear_window_above_plasmon_eV": 0.37, "reflectance_percent": {"450 nm": 29, "550 nm": 24, "633 nm": 16, "650 nm": 14}, "permittivity_at_633_nm": {"ε1": 5.3, "ε2": 1.4}, "dip_in_reflectance": {"wavelength_nm": 750, "reflectance_percent": 1}, "interband_ε2": {"0.5 eV": 0.0, "0.75 eV": 0.0, "1 eV": 0.0, "1.25 eV": 0.0, "1.5 eV": 0.0, "2 eV": 1.6, "3 eV": 8.3, "5 eV": 6.0}, "colour_CIELAB": {"L*": 55, "a*": -6, "b*": -9, "C*": 11}, "sunlight_absorbed_by_an_opaque_piece_percent": 53, "daylight_through_a_10_nm_film_percent": 64, "absorption_of_a_small_sphere_in_water_um2_per_um3": {"400 to 700 nm": 11, "700 to 1350 nm": 27}, "mean_interband_ε2_from_800_to_2500_nm": 0.0}, "structure": {"cell": {"a": 5.372}, "sites": [["Sm", "4a", 0, 0, 0], ["H", "8c", 0.25, 0.25, 0.25]], "relaxed_in": "r²SCAN", "starting_structure": "a measured one from the Crystallography Open Database"}, "ground_state": {"method": "r²SCAN", "program": "our DFT code", "energy_above_hull_meV_per_atom": 0, "magnetic_order_without_4f_moments": "none"}, "notes_on_the_results": {"notes": ["With the transitions between bands, the lowest plasmon lies at 1.58 eV, where the mean ε₁ rises through zero and ε₂, with the free electrons' part, is 0.51.", "Up to 8 eV, the mean ε₂ of the transitions between bands has local peaks of 10 at 3.1 eV and 6.3 at 5.0 eV. It first reaches 1 at 1.95 eV. It stays under 1 from the plasmon up to 1.95 eV, which is a clear window of 0.37 eV.", "Between 0.5 and 5 eV, a small sphere of it in water absorbs with its most prominent peak at 1.35 eV, where its cross-section for each volume is 176 μm² per μm³ and ε is −3.5 + 0.82i. The sphere's plasmon needs ε₁ near −3.5 and a small ε₂."]}, "run_times": {"this_property": ["Our DFT code, r²SCAN single point with independent-particle optics (3 atoms, 12×12×12 k-mesh, 19 empty bands): 23 s on 4 vCPUs (AMD EPYC)."]}}